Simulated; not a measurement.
{"formula": "Li2NiSiO4", "space_group": "Pc", "property": "refractive index and optical absorption", "method": {"name": "r²SCAN+U by independent particles, moved to HSE06's gap, without excitons, local fields, phonons or spin–orbit coupling", "program": "dft", "known_error": "We have no test on magnets, and in our tests on 54 other crystals with direct gaps over 1.2 eV, it missed the refractive index measured below the gap by 3% on average."}, "notes": ["In a magnet one shift for all transitions is crude, and those within an ion's own shell, which colour many such crystals, are missing.", "The onsets share the error of HSE06's gap. In our tests on 44 magnetic insulators of 3d metals, HSE06 missed the measured gap, mostly an edge of absorption, by 0.7 eV on average, and was usually too wide.", "The remaining notes are on the crystal's structure and ground state.", "In our tests on oxides of divalent Mn or Ni, the gap in r²SCAN with a U was mostly too narrow, by up to 1.8 eV.", "r²SCAN+U can choose the wrong magnetic order, or give one to a crystal that really has none."], "structure": {"cell": {"a": 4.848, "b": 5.458, "c": 7.814, "beta": 128.07}, "sites": [["Li", "2a", 0, 0.1494, 0], ["Li", "2a", 0.2516, 0.3226, 0.7526], ["Ni", "2a", 0.7428, 0.3392, 0.2387], ["Si", "2a", 0.4898, 0.1711, 0.501], ["O", "2a", 0.1485, 0.1787, 0.497], ["O", "2a", 0.381, 0.3174, 0.2831], ["O", "2a", 0.5956, 0.1129, 0.0014], ["O", "2a", 0.8174, 0.3087, 0.7225]], "relaxed_in": "r²SCAN+U (U = 2.4 eV on Ni)", "starting_structure": "a calculated one from the Materials Project"}, "values": {"refractive_index_at_long_wavelengths": 1.69, "electronic_permittivity": 2.84, "refractive_index_at_589_nm": 1.71, "refractive_index_at_589_nm_by_polarisation": {"nearly perpendicular to the ab plane": 1.69, "along b": 1.71, "at 5° from a": 1.71}, "birefringence_at_long_wavelengths": 0.021, "birefringence_at_589_nm": 0.024, "abbe_number": 46, "onset_of_direct_absorption_at_1_per_μm_eV": 4.69, "onset_above_band_gap_eV": 0.17, "onset_of_direct_absorption_at_10_per_μm_eV": 5.36, "direct_absorption_at_589_nm_per_μm": 0, "efficiency_of_an_ideal_solar_cell_0.5_μm_thick_by_direct_absorption_percent": 0.0}, "ground_state": {"method": "r²SCAN+U", "program": "dft", "energy_above_hull_meV_per_atom": 45, "magnetic_order": "antiferromagnetic"}, "notes_on_the_results": {"notes": ["Every transition is moved up by 1.09 eV, which makes the least direct gap 4.52 eV, as in HSE06. That is also its band gap.", "The transition across r²SCAN+U's least direct gap is forbidden or nearly so: its Kane energy 2|p|²/m is under 0.01 eV. No transition at that point up to 3.0 eV higher has a mean Kane energy of 1 eV.", "The polarisations' onsets lie close together: their spread, from where one reaches 1 per μm to where all do, is 0.06 eV.", "Up to 12 eV, the mean ε₂, smoothed by 0.1 eV, has peaks of 0.97 at 5.5 eV and 1.2 at 6.7 eV.", "The remaining notes are on the crystal's structure and ground state.", "Another structure of this formula, one from the Materials Project in space group Pmn2_1, lies 10 meV per atom below the crystal."]}, "run_times": {"this_property": ["HSE06 single point with band energies (32 atoms, 16 k-points, bands at 2 k-points, spin-polarised): 2.2 min on 16 vCPUs (Intel Xeon).", "r²SCAN+U single point with independent-particle optics (32 atoms, 5×5×5 k-mesh, 203 bands, k·p interpolation between the k-points, spin-polarised): 3.7 min on 16 vCPUs (Intel Xeon).", "r²SCAN+U single point with independent-particle optics (32 atoms, 5×5×5 k-mesh, 1 k-point for the optics, 66 empty bands, spin-polarised): 3.6 min on 16 vCPUs (Intel Xeon).", "Together these used 2.5 vCPU-hours."]}}